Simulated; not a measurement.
{"formula": "C2H12B2N2", "space_group": "P2_1/c", "property": "spin–orbit splittings at the band edges", "method": {"name": "r²SCAN with spin–orbit coupling", "program": "dft", "known_error": "In our tests on 11 semiconductors with no atom heavier than tellurium, r²SCAN's split-off energies were typically 5% under the measured ones (in Carrier and Wei, arXiv:cond-mat/0403409), while its gaps are usually too narrow, and its spin splittings have had only one test against measurement (Sakano et al., arXiv:1205.3005)."}, "notes": ["The bands, and so the gap, were made self-consistent with spin–orbit coupling, with no atom moved.", "The crystal has an inversion, which with time reversal keeps every level twofold, so no band's spins are split.", "Coordinates of k are in the reciprocal axes of the conventional cell.", "The remaining notes are on the crystal's structure and ground state.", "In a crystal of molecules, the gap in r²SCAN+rVV10 was typically 35 to 45% narrower than by G₀W₀ in our tests."], "structure": {"cell": {"a": 4.498, "b": 6.703, "c": 9.601, "beta": 117.6}, "sites": [["C", "4e", 0.0547, 0.2176, 0.0474], ["H", "4e", 0.0354, 0.6413, 0.9289], ["H", "4e", 0.1766, 0.7282, 0.1934], ["H", "4e", 0.2111, 0.5187, 0.3422], ["H", "4e", 0.2697, 0.0836, 0.3033], ["H", "4e", 0.2995, 0.2472, 0.0529], ["H", "4e", 0.4117, 0.6494, 0.6346], ["B", "4e", 0.0679, 0.0458, 0.1676], ["N", "4e", 0.1723, 0.66, 0.6201]], "relaxed_in": "r²SCAN+rVV10", "starting_structure": "a measured one from the Crystallography Open Database"}, "values": {"r²SCAN_gap_without_the_coupling_eV": 6.68, "r²SCAN_gap_with_the_coupling_eV": 6.68, "valence_top_at": "zone-boundary point k = (0.5, 0.5, −0.5)", "conduction_bottom_at": "near k = (0.23, 0, −0.46)", "valence_spin_splitting_meV": 0, "valence_spin_splitting_coefficient_α_eV_Å": 0, "conduction_spin_splitting_meV": 0, "conduction_spin_splitting_coefficient_α_eV_Å": 0}, "ground_state": {"method": "r²SCAN+rVV10", "program": "dft", "energy_above_hull_meV_per_atom": 205, "magnetic_order": "none"}, "notes_on_the_results": {"notes": ["Without the coupling, neither edge is a threefold level that lies clear of the other bands, so no split-off energy is given.", "The remaining notes are on the crystal's structure and ground state.", "Its volume ends 6% smaller than in the measured structure from which it began. The calculation leaves out thermal and zero-point expansion."]}, "run_times": {"this_property": ["r²SCAN single point (36 atoms, 40 k-points): 9 s on 4 vCPUs (AMD EPYC).", "r²SCAN single point (36 atoms, 144 k-points): 6 s on 16 vCPUs (AMD EPYC).", "r²SCAN single point with band energies, 3 runs (36 atoms, 40 k-points): from 5 s (bands at 10 k-points) to 7 s (bands at 41 k-points) on 16 vCPUs (AMD EPYC), summing to 19 s.", "r²SCAN+SOC single point with band energies (36 atoms, 40 k-points, with a search for the band edges over many further k-points): 14 s on 16 vCPUs (AMD EPYC).", "Together these used 11 vCPU-minutes."]}}